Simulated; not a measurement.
{"formula": "CaIr5P2", "space_group": "Immm", "property": "plasma frequency and Fermi velocity", "method": {"name": "r²SCAN", "program": "The DFT code and BoltzTraP2 26.3.1", "known_error": "In our tests on 28 metals, its plasma frequencies missed the measured ones by 13% in the median and were mostly too high, most of all in the magnets Fe and FeSn, at 1.7 and 2.6 times the measured."}, "notes": ["BoltzTraP2 interpolated the bands from 268 irreducible k-points. The sums over the Fermi surface are at 300 K, without spin–orbit coupling. The plasma frequency is Drude's, unscreened. All electrons are taken to have one mean free path λ, which isn't calculated. Correlations that make electrons heavier are left out."], "values": {"plasma_frequency_eV": 3.73, "rms_fermi_velocity_1e5_m_per_s": 4.16, "resistivity_times_mean_free_path_1e-16_ohm_m2": 16.1, "lowest_plasma_frequency_eV": 3.1, "highest_plasma_frequency_eV": 4.09, "resistivity_times_mean_free_path_along_best_axis_1e-16_ohm_m2": 13.1, "resistivity_times_mean_free_path_along_worst_axis_1e-16_ohm_m2": 23.3}, "structure": {"cell": {"a": 3.915, "b": 6.809, "c": 9.3}, "sites": [["Ca", "2a", 0, 0, 0], ["Ir", "2d", 0.5, 0, 0.5], ["Ir", "8l", 0, 0.2035, 0.351], ["P", "4j", 0.5, 0, 0.2534]], "relaxed_in": "r²SCAN", "starting_structure": "a calculated one from the Alexandria database"}, "ground_state": {"method": "r²SCAN", "program": "dft", "energy_above_hull_meV_per_atom": 58, "magnetic_order": "none"}, "notes_on_the_results": {"notes": ["The plasma frequency is 4.09 eV along a, 3.91 along b and 3.10 along c, with a root mean square of 3.73. On their own k-mesh, these sums have 0.47 states per eV and atom at the Fermi level.", "The resistivity times λ is 13.1 × 10⁻¹⁶ Ω m² along a, 15.0 along b and 23.3 along c, with a harmonic mean of 16.1."]}, "run_times": {"this_property": ["r²SCAN single point with band energies (8 atoms, 360 k-points, bands at 106 k-points): 21 s on 4 vCPUs (AMD EPYC).", "r²SCAN single point with band energies, 2 runs (8 atoms, 360 k-points): 12 s (bands at 268 k-points) and 13 s (bands at 320 k-points) on 16 vCPUs (AMD EPYC).", "BoltzTraP2, band interpolation and Boltzmann transport, 2 runs (8 atoms, 4 bands): 4 s (268 irreducible k-points) and 5 s (106 irreducible k-points) on 4 vCPUs (AMD EPYC).", "Together these used 8.7 vCPU-minutes."]}}